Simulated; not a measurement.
{"property": "capture of carriers at a defect's level", "host": "α-quartz SiO₂", "formula": "SiO2", "space_group": "P3_221", "defect": "Mg on a site of Si next to S on a site of O", "symbol": "Mg_Si–S_O", "level": "(+1/0)", "method": "Every value is calculated by DFT, and not measured, in our plane-wave PAW DFT code. Each is under its method's name: the screened hybrid HSE06; DD-r²SCAN, which is r²SCAN with a share of 1/ε∞ = 0.417 of unscreened exact exchange; the middle-range hybrid HISS; or plain r²SCAN, whose gap is too narrow. The cell has 144 sites, on r²SCAN's lattice, with one mean-value k-point and smooth cutoffs centred on 510 eV (HSE06 and HISS) and 540 eV (DD-r²SCAN and r²SCAN). Each charge's start came from a search of many sites, shapes and spins in r²SCAN and HSE06, on an earlier build. HSE06 relaxed those starts. To find two states that a downhill path joins, one charge's structure is then given the other charge and relaxed. Each method relaxed both states at those spins, and followed each along the line through the minima, with closed shells kept unpolarised. Lower electronic states were searched for at both minima's structures, and not at the other points. The points take a looser SCF tolerance than the default, which moved a test's energy by under 0.2 meV. Where the carrier leaves its orbital on the defect, the difference of the two curves is extended as a straight line. Levels have Kumagai and Oba's correction (Phys. Rev. B 89, 195205), and count from that method's own band edges. The ions beyond the cell are added, as a second vibration that a point charge displaces, to the relaxation energies, Huang–Rhys factors, light, barriers and cross-sections. Cross-sections follow Alkauskas, Yan and Van de Walle (Phys. Rev. B 90, 075202), on each method's anharmonic curves. All take HSE06's electron–phonon coupling with the bands within 26 meV of the edge, uncorrected for the cell's charge, and a point charge's Sommerfeld factor at HSE06's harmonic mean mass. That analysis is by our own code. There is no spin–orbit coupling, dispersion term, vibrational entropy or narrowing of the gap by vibrations.", "lab_check": {"result": "This kind missed most of the marks that were set before it was compared with measurements. Only its levels passed. The figures are HSE06's, mostly for Si, Ge and GaN, and no gate oxide or silicon nitride was checked.", "levels": "Passed in HSE06 and DD-r²SCAN, and missed in the other two. 55 of 57 were found, and missed by 0.13 eV on average (10% of the gap), and by up to 0.67. DD-r²SCAN's missed by 0.13, HISS's by 0.18 and r²SCAN's by 0.28. Differences within a host missed by 0.14 eV, which is 90% of their mean size, though those over 0.2 eV had the right sign in 93% of pairs. The only three in oxides (Ga₂O₃ and ZnO) were all about 0.4 eV too shallow (34 to 71% of their depth). HSE06's gaps of GaN and AlN are 8% too narrow, and the other hybrids' 5 to 16% too wide. Oxides' gaps may be further off.", "relaxation_energies": "Missed. 20 were too large by 0.17 eV on average (53% of the measured mean), as an offset and not a factor, and the other hybrids' were larger still. In GaN about 0.07 eV of that comes from how the measured ones are defined. Changes within a host were good to 28%, and those over 0.1 eV had the right sign in 96% of pairs. Ten phonon energies were 37% too low, largely as they leave out the ions beyond the cell.", "light": "Missed. All 16 energies were too low, by 0.45 eV on average (17%; DD-r²SCAN's missed by 12% and HISS's by 11%) and by up to 1.3 in ZnO, though changes over 0.2 eV within a host all had the right sign. Ten widths in GaN were within 11% on average, but their order was unreliable.", "cross_sections": "Missed badly. 30 of 44 got a value. The 16 that release under three times their relaxation energy were off by a median factor of 10, and by up to 10⁵. The other 14 were off by a median factor of about 6,000, and by up to 10¹⁰ or more, nearly all too low, as were all 7 at attractive centres.", "barriers": "Missed. The cross-sections' own had a value for only 11, which missed by 0.02 eV on average, or as much as their size. Of the 16 classical barriers on the curves, 8 were under 0.1 eV, and the rest were 0.12 to 2.3 eV. So a high barrier or a small cross-section here doesn't show that the real capture is slow."}, "known_error": "A random sample, of 69 levels of 25 defects, was repeated in HSE06 in a cell about twice as large, at one k-point. In gaps over 2 eV the levels moved by 0.3% of the gap on average, the relaxation energies by 1.5% of their mean and the barriers by 5% of theirs. In narrower gaps those were 1.3%, 7% and 27%, the last mostly in a few cases. Cross-sections typically moved under twofold, but at worst by over 10⁵ (in Ge). By the later, fuller set of those repeats, about one in nine distances between the minima, and one in seven Huang–Rhys factors, moved by 10% or more. Searching 26 crossings in all coordinates changed their barriers by about 20% of their mean, and lowered 5 by over 0.1 eV. In a small cell, VASP's HSE06 repeated 172 sums of the two relaxation energies to 0.3% of their mean in the wider gaps, and to 0.5% in the narrower. In one more it ended in another electronic state, and was 55% higher. A barrier that rests on an extended curve is rough. Searching 61 defects again, with three times the random moves, found a lower state at 7 of their 183 stable charges (4%).", "definitions": "Q is the mass-weighted distance along the straight line from the higher charge's minimum (x = 0) to the lower's (x = 1). A charge's relaxation energy is its energy at the other's structure above its own minimum. Its phonon energy is from the cell's curvature along Q about that minimum, and its Huang–Rhys factor counts the phonons in its relaxation. A barrier on the curves is the least classical energy at which the two states meet, with the carrier at its band's edge. Tunnelling or a crossing off the line can make a real activation energy far lower, and a repulsive centre's field adds to it. Marcus's is (released − λ)²/4λ, for the mean relaxation energy λ, where the two are within twofold. A capture is inverted if it releases more than the final charge's relaxation energy. Light's energies are vertical ones, between the level and that band's edge. They're given where they lie in the gap and both charges keep the carrier on the defect, and don't show that it glows. A width is at half height, for a Gaussian. It takes one vibration along the line for all those in the cell, and so is narrower than they would give wherever soft and stiff ones both take part. A cross-section is for direct capture by many phonons alone, into one final structure, and is the coefficient over √(3kT/m), with the density-of-states mass. It leaves out capture through excited or hydrogen-like states, other vibrations, Auger capture and light, so a real one can be far larger. The carrier is taken to be in its band, though many oxides trap holes by themselves. A host's atom between the sites, with an empty site beside it, has sometimes just swung aside by about 1 Å, with its bonds whole. A small v is a vacancy.", "notes_with_values_in_HSE06_unless_they_name_another_method": ["Some of these results are doubtful; see the notes after them."], "band_gap_eV": {"HSE06": 7.82, "DD-r²SCAN": 10.58, "HISS": 8.97, "r²SCAN": 6.61}, "level_above_valence_band_eV": {"HSE06": 2.89, "DD-r²SCAN": 4.55, "HISS": 3.52, "r²SCAN": 2.1}, "distance_between_the_minima_u½Å": {"HSE06": 4.47, "DD-r²SCAN": 4.75, "HISS": 4.66, "r²SCAN": 4.31}, "longest_move_of_an_atom_Å": {"HSE06": 0.49, "DD-r²SCAN": 0.46, "HISS": 0.47, "r²SCAN": 0.46}, "part_of_each_relaxation_energy_from_ions_beyond_the_cell_eV": 0.33, "states": [{"charge": 1, "net_spin_μB": 1, "structure_in_HSE06": "One Mg lies between the sites, with 4 O at 1.84 to 2.17 Å. One S lies 0.99 Å from a 2-fold site of O, with 1 O at 1.58 Å and 1 Si at 2.33 Å. A 4-fold site of Si is empty, 2.11 Å from the Mg and 1.46 Å from the S. Those two atoms are 3.45 Å apart.", "relaxation_energy_eV": {"HSE06": 1.4, "DD-r²SCAN": 1.54, "HISS": 1.51, "r²SCAN": 1.28}, "phonon_energy_meV": {"HSE06": 23, "DD-r²SCAN": 22, "HISS": 23, "r²SCAN": 23}, "Huang_Rhys_factor": {"HSE06": 50.0, "DD-r²SCAN": 57.0, "HISS": 55.0, "r²SCAN": 44.0}}, {"charge": 0, "net_spin_μB": 0, "structure_in_HSE06": "One Mg lies between the sites, with 4 O at 1.81 to 2.27 Å. One S lies 0.75 Å from a 2-fold site of O, with 1 O at 1.68 Å and 1 Si at 2.17 Å. A 4-fold site of Si is empty, 1.98 Å from the Mg and 1.32 Å from the S. Those two atoms are 3.08 Å apart.", "relaxation_energy_eV": {"HSE06": 1.46, "DD-r²SCAN": 1.51, "HISS": 1.51, "r²SCAN": 1.4}, "phonon_energy_meV": {"HSE06": 23, "DD-r²SCAN": 23, "HISS": 23, "r²SCAN": 23}, "Huang_Rhys_factor": {"HSE06": 52.0, "DD-r²SCAN": 55.0, "HISS": 54.0, "r²SCAN": 49.0}}], "electron_capture": {"reaction": "Mg_Si–S_O(+1) + e⁻ → Mg_Si–S_O(0)", "centre": "attractive", "energy_released_eV": {"HSE06": 4.93, "DD-r²SCAN": 6.03, "HISS": 5.46, "r²SCAN": 4.51}, "barrier_on_the_curves_eV": {"HSE06": "over 2.5", "DD-r²SCAN": "over 2.5", "HISS": "over 2.5"}, "Marcus's_barrier_eV": {"HSE06": 2.14, "DD-r²SCAN": "over 2.5", "HISS": "over 2.5", "r²SCAN": 1.88}, "emitted_light_eV": {"HSE06": 3.47, "DD-r²SCAN": 4.52, "HISS": 3.95, "r²SCAN": 3.11}, "its_width_at_0_K_eV": {"HSE06": 0.59, "DD-r²SCAN": 0.59, "HISS": 0.59, "r²SCAN": 0.59}, "absorbed_light_that_frees_the_carrier_eV": {"HSE06": 6.34, "DD-r²SCAN": 7.57, "HISS": 6.97, "r²SCAN": 5.79}, "doubts_on_the_cross_section": "In HSE06 the capture releases over three times its relaxation energy, where one vibration gives far too little, and other routes usually take over. An attractive centre often captures much faster through its hydrogen-like states.", "direct_multiphonon_cross_section_at_300_K_cm²": {"HSE06": "under 1e-24", "DD-r²SCAN": "under 1e-24", "HISS": "under 1e-24", "r²SCAN": "under 1e-24"}, "in_HSE06": {"coupling_eV_per_u½Å": 0.032, "coupling_taken_at": "Mg_Si–S_O(0)", "Sommerfeld_factor_at_300_K": 25.0}}, "hole_capture": {"reaction": "Mg_Si–S_O(0) + h⁺ → Mg_Si–S_O(+1)", "centre": "neutral", "energy_released_eV": {"HSE06": 2.89, "DD-r²SCAN": 4.55, "HISS": 3.52, "r²SCAN": 2.1}, "barrier_on_the_curves_eV": {"DD-r²SCAN": "not found, as too few points count"}, "Marcus's_barrier_eV": {"HSE06": 0.37, "DD-r²SCAN": 1.5, "HISS": 0.67, "r²SCAN": 0.11}, "emitted_light_eV": {"HSE06": 1.48, "DD-r²SCAN": 3.01, "HISS": 2.0, "r²SCAN": 0.82}, "its_width_at_0_K_eV": {"HSE06": 0.57, "DD-r²SCAN": 0.59, "HISS": 0.59, "r²SCAN": 0.55}, "absorbed_light_that_frees_the_carrier_eV": {"HSE06": 4.35, "DD-r²SCAN": 6.06, "HISS": 5.02, "r²SCAN": 3.49}, "direct_multiphonon_cross_section_at_300_K_cm²": {"HSE06": 3e-20, "HISS": 1e-22, "r²SCAN": 1.4e-17}, "its_range_among_the_hybrids_in_decades": 2.5, "in_HSE06": {"coupling_eV_per_u½Å": 0.0027, "coupling_taken_at": "Mg_Si–S_O(+1)", "Sommerfeld_factor_at_300_K": 1.0, "coefficient_at_300_K_cm³_per_s": 1.7e-13, "cross_section_cm²": {"150 K": 1.4e-20, "450 K": 7.4e-20}, "its_activation_energy_near_300_K_eV": 0.05}}, "agreement_between_methods": {"the_level_lies": {"in the gap's lower half": "HSE06, DD-r²SCAN, HISS and r²SCAN"}, "the_lower_barrier_on_the_curves_is": {"the hole's": "HSE06, HISS and r²SCAN"}, "the_electron's_capture_is": {"inverted": "HSE06, DD-r²SCAN, HISS and r²SCAN"}, "the_hole's_capture_is": {"inverted": "HSE06, DD-r²SCAN, HISS and r²SCAN"}, "range_of_λ_among_the_hybrids_as_percent_of_its_mean": 6}, "atoms_in_HSE06": {"orbital_that_takes_the_carrier": "By Löwdin's projections at x = 0.4 and one k-point, which can make like atoms differ, it has 66% on S1 (mostly p), 13% on O1 (mostly p) and 10% on O2 (mostly p), and 0% on the half of the atoms that is furthest from the defect.", "columns": "atom | place at x = 0, in Å from the defect's middle | move to x = 1, in Å | moments at x = 0 and 1, in μB | Bader charges likewise", "nearest_atoms": ["Mg1 | 0.85 1.61 -0.27 | -0.02 -0.14 0.11 | 0.01 0.00 | 1.76 1.76", "S1 | -0.64 -1.40 0.50 | -0.01 0.29 0.12 | 0.63 0.00 | 0.58 -0.12", "O1 | -0.54 -1.54 -1.07 | -0.04 0.02 0.07 | 0.14 0.00 | -1.38 -1.40", "O2 | 1.47 0.01 0.43 | 0.44 0.04 -0.20 | 0.11 0.00 | -1.58 -1.66", "O3 | -0.90 1.38 -0.77 | 0.08 0.18 -0.13 | 0.01 0.00 | -1.65 -1.67", "O4 | 2.35 2.80 -1.24 | 0.03 -0.04 0.02 | 0.00 0.00 | -1.70 -1.70", "Si1 | -2.64 -0.58 1.39 | 0.02 -0.08 0.03 | 0.03 0.00 | 3.20 3.20", "Si2 | 0.66 -2.48 -1.88 | -0.08 0.06 0.10 | 0.01 0.00 | 3.34 3.34", "O5 | -2.30 0.55 2.46 | -0.09 -0.06 0.09 | 0.00 0.00 | -1.67 -1.67", "O6 | 3.90 -0.72 1.05 | 0.22 -0.04 0.10 | 0.00 0.00 | -1.67 -1.67"]}, "curves_in_HSE06": {"columns": "x | Q in u½Å | the cell's energy in eV above its own minimum, of Mg_Si–S_O(+1) | of Mg_Si–S_O(0). Brackets mark a point that the curve leaves out, as one charge's electrons are changing their state there or before it, and a dash one that wasn't obtained.", "points": ["-1.34 | -5.98 | 2.600 | 6.154", "-0.99 | -4.45 | 1.407 | 4.481", "-0.67 | -2.99 | 0.615 | 3.127", "-0.34 | -1.53 | 0.155 | 2.026", "0.00 | 0.00 | 0.000 | 1.131", "0.20 | 0.89 | 0.049 | 0.732", "0.40 | 1.79 | 0.188 | 0.418", "0.60 | 2.68 | 0.409 | 0.190", "0.80 | 3.58 | 0.706 | 0.049", "1.00 | 4.47 | 1.072 | 0.000", "1.34 | 5.99 | 1.851 | 0.156", "1.66 | 7.42 | 2.761 | 0.622", "1.97 | 8.81 | (3.831) | 1.419", "2.29 | 10.22 | – | 2.615"]}, "host_crystal": {"primitive_cell_Å": ["4.9192 0.0000 0.0000", "-2.4596 4.2602 0.0000", "0.0000 0.0000 5.4160"], "supercell_matrix": [[-2, 1, 0], [-2, -3, 0], [2, 1, 2]], "nearest_image_Å": 13, "means_over_directions_in_r²SCAN": {"optical_permittivity": 2.4, "static_permittivity": 4.5, "mean_longitudinal_optical_phonon_meV": 124}, "masses_of_one_band_and_valley_in_HSE06": {"electron": {"density_of_states": 0.49, "harmonic_mean": 0.49}, "hole": {"density_of_states": 4.2, "harmonic_mean": 3.0}}}, "notes_on_the_results": {"notes_with_values_in_HSE06_unless_they_name_another_method": ["In Mg_Si–S_O(+1), Mg has left its site.", "Mg_Si–S_O(+1) is never the lowest charge (a negative U), by at least 0.01 eV: +2 and 0 are equal at 2.62 eV from the valence band's edge.", "This Mg_Si–S_O(0) lies 0.27 eV above the lowest that was found at that charge, and so is metastable. The level between the two charges' lowest states is at 2.62 eV from the valence band's edge.", "In Mg_Si–S_O(0), Mg has left its site.", "A level that involves a strongly relaxed state can depend on the cell. "]}, "run_times": ["HSE06 relaxation and search for lower electronic states in our DFT code, 4 runs (144 atoms): 19 to 29 s each on one H100.", "HSE06 in our DFT code: both charges' relaxations, the points of both curves, and the searches for lower electronic states (144 atoms): 127 s on one H100.", "HSE06 relaxation of the perfect supercell, and band edges in the primitive cell, in our DFT code (144 atoms): 15 s on one H200.", "HSE06 electron–phonon couplings with the band edges in our DFT code (144 atoms): 104 s on one H100.", "DD-r²SCAN in our DFT code: both charges' relaxations, the points of both curves, and the searches for lower electronic states (144 atoms): 182 s on one H100.", "DD-r²SCAN relaxation of the perfect supercell, and band edges in the primitive cell, in our DFT code (144 atoms): 14 s on one H200.", "HISS in our DFT code: both charges' relaxations, the points of both curves, and the searches for lower electronic states (144 atoms): 184 s on one H100.", "HISS relaxation of the perfect supercell, and band edges in the primitive cell, in our DFT code (144 atoms): 24 s on one H200.", "r²SCAN in our DFT code: both charges' relaxations, the points of both curves, and the searches for lower electronic states (144 atoms): 591 s on 32 vCPUs (AMD EPYC 9755).", "r²SCAN relaxation of the perfect supercell, and band edges in the primitive cell, in our DFT code (144 atoms): 10 s on 32 vCPUs (AMD EPYC)."]}